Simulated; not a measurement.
{"formula": "K3LiSi4", "space_group": "Pnma", "property": "orbital make-up of the electronic states", "method": {"name": "r²SCAN, with Löwdin's projections of the states", "program": "our DFT code", "known_error": "In our tests on 61 crystals, our DFT code and VASP agreed within 0.05 eV on a centre and 1 point on a share nine times in ten, but another choice of orbitals often changes a share by 10 to 60% of itself, and typically moves a centre by 0.1 eV, or by 0.3 for an early metal's d and 0.7 for a metal's p."}, "notes": ["Our DFT code projects the states on free atoms' orbitals, made orthogonal by Löwdin's method, and our own script averages over energy, so counts and shares are approximate.", "A shell's centre is the mean energy of the middle 80% of its filled states, over all its element's atoms, and its marks are the means around their 10% and 90% points. Its count includes its share of the bonds, so a formally empty shell has one too.", "Energies are from the valence-band top, and states are counted down to −17 eV. A shell may have gaps between its marks, so its centre is a mean and needn't be a level. Weight in a distant band can pull a mark far out, and the centre too.", "The shares of the highest filled and the lowest empty state are means over any states that are degenerate with them. Those within 0.3 eV can differ, since a flatter band nearby can outweigh that state.", "The remaining notes are on the crystal's structure and ground state.", "The gap in r²SCAN is typically 20 to 30% too narrow, by our tests."], "caution": "Some of these results are doubtful; see the notes after them.", "structure": {"cell": {"a": 7.636, "b": 9.715, "c": 12.281}, "sites": [["K", "4c", 0.1529, 0.25, 0.4006], ["K", "8d", 0.1559, 0.054, 0.6933], ["Li", "4a", 0, 0, 0], ["Si", "4c", 0.0124, 0.25, 0.916], ["Si", "4c", 0.1387, 0.25, 0.0982], ["Si", "8d", 0.2162, 0.6285, 0.4507]], "relaxed_in": "r²SCAN", "starting_structure": "a calculated one from the Materials Project"}, "values": {"filled_shells": {"K 3p": {"electrons_per_atom": 6.0, "centre_eV": -14.57, "lower_mark_eV": -14.7, "upper_mark_eV": -14.4}, "Si 3p": {"electrons_per_atom": 3.1, "centre_eV": -1.78, "lower_mark_eV": -6.8, "upper_mark_eV": -0.3}}, "shares_within_0.3_eV_of_the_valence_band_top_percent": {"Si 3p": 94, "the rest": 6}, "shares_within_0.3_eV_of_the_conduction_band_bottom_percent": {"Si 3p": 46, "the rest": 54}, "shares_of_the_highest_filled_state_percent": {"Si 3p": 97, "the rest": 3}, "shares_of_the_lowest_empty_state_percent": {"Si 3p": 17, "the rest": 83}}, "ground_state": {"method": "r²SCAN", "program": "our DFT code", "energy_above_hull_meV_per_atom": 4, "magnetic_order": "none"}, "notes_on_the_results": {"notes": ["The highest energy at which K 3p holds most of the states is −14.40 eV, and the next band begins 3.40 eV above that.", "The rest of the states lies in shells that aren't named, such as most elements' outer s, or in no orbital, as between the atoms. At the conduction-band bottom it is so large that the named shells are a poor description. Most metals' empty p shells aren't projected on, so their neighbours' counts and shares take in part of that weight."]}, "run_times": {"this_property": ["Our DFT code, r²SCAN single point with density of states (32 atoms, 36 k-points, 240-point k-mesh for the density of states): 82 s on 16 vCPUs (AMD EPYC)."]}}